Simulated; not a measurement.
{"formula": "LuCu2O4", "space_group": "I4_1/a", "property": "surface energy and band edges", "of": {"face": "(1 0 1)", "terminations": ["O, with LuO at 0.26 Å beneath it as cut", "O, with O at 0.91 Å and 3 Cu at 1.08 Å beneath it as cut"]}, "method": {"name": "r²SCAN on a slab, with HSE06 for the band edges that are marked so", "program": "dft", "known_error": "Magnets with a gap are untested, and on ten faces of other crystals ionisation energies were on average 0.8 eV too low in r²SCAN and 0.4 eV off in HSE06, and up to 1.7 and 1.1 too low."}, "notes": ["The slab was started in the crystal's magnetic order, and no other was tried at the face.", "The band edges given are the crystal's own.", "The surface stress is rough: in our test on one face of a metal, it went from 0.8 to 1.9 N/m with the mesh and the thickness.", "The moments are sizes, for each element's outermost atoms, however deep those lie. Each is within a sphere whose radius is about 0.4 of its atom's shortest bond, so a change in that bond at the face changes the value by that alone.", "The slab's two sides differ, so its energy and stress are their means, and any pair of numbers is in the order of the terminations.", "The slab's atoms weren't shaken in DFT, so any distortion that orders the orbitals at the face may have been missed. In our tests with a U on six faces whose ions have a choice of orbitals, shaking lowered two surface energies, by 12 and 23%.", "The slab is bare and stoichiometric. A learned potential (PET-OMat) chose its cut and starting positions, from which r²SCAN relaxed it, with its middle held. A reconstruction may have been missed.", "The remaining notes are on the crystal's structure and ground state.", "r²SCAN can choose the wrong magnetic order, or give one to a crystal that really has none."], "caution": "Some of these results are doubtful; see the notes after them.", "structure": {"origin_choice": 2, "cell": {"a": 5.569, "c": 9.492}, "sites": [["Lu", "4a", 0, 0.25, 0.125], ["Cu", "8d", 0, 0, 0.5], ["O", "16f", 0.1486, 0.0455, 0.3224]], "relaxed_in": "r²SCAN", "starting_structure": "a calculated one from the Materials Project", "slab": {"atoms": 70, "thickness_A": 23.9, "surface_cell": {"a": 5.61, "b": 6.12, "gamma": 116.3}}}, "values": {"mean_surface_energy_J_per_m2": 1.6, "ionisation_energy_eV": [5.18, 6.82], "electron_affinity_eV": [4.8, 6.44], "ionisation_energy_hse06_eV": [6.53, 8.4], "electron_affinity_hse06_eV": [4.69, 6.56], "work_function_eV": [4.89, 6.53], "mean_tensile_surface_stress_averaged_over_directions_N_per_m": 1.1, "outer_atoms_move_out_from_slab_middle_A": [{"O": -0.08}, {"O": -0.12}], "moment_within_spheres_of_topmost_atoms_μB": [{"Cu": 0.53}, {"Cu": {"least": 0, "greatest": 0.49}}], "their_moment_within_spheres_in_the_crystal_μB": [{"Cu": 0.57}, {"Cu": {"least": 0.02, "greatest": 0.57}}]}, "ground_state": {"method": "r²SCAN", "program": "dft", "energy_above_hull_meV_per_atom": 0, "magnetic_order": "antiferromagnetic"}, "notes_on_the_results": {"notes": ["Those differ slightly, which adds to the error of any difference between the runs, and can by itself fail a check.", "The slab has next to no gap. That may be because its faces have states of their own or charge passes between them, but also because its d or f electrons have filled other orbitals than in the crystal, so all its values are doubtful.", "HSE06 was run on a mesh that is coarse for a slab with no gap, so its band edges are less sure.", "HSE06 changes the step in potential across the face by 0.5 eV, far more than usual, so its band edges are less sure.", "The cut breaks 13.0 Lu–O (2.31 to 2.36 Å) and 6.5 Cu–O (1.83 to 1.86 Å) bonds per nm², besides 3.2 Cu–O (2.77 Å) contacts, for the two new faces together.", "The remaining notes are on the crystal's structure and ground state.", "In its magnetic order, a distortion strains the crystal by up to 1.8% and shifts atoms by up to 0.05 Å, which is averaged out in the structure that is given.", "Without a U, the gap in r²SCAN of a compound with moments on an open d shell can be several times too narrow."]}, "run_times": {"this_property": ["The learned potential PET-OMat, first guess at the structure, which DFT may not use (14 atoms): 7 s on 4 vCPUs (Intel Xeon).", "The learned potential PET-OMat, screening and relaxations of candidate slabs, 3 runs (at most 96 atoms): from 96 s (1 face) to 5.7 min (12 faces) on 16 vCPUs (AMD EPYC), summing to 9.3 min.", "r²SCAN single point, 21 runs (spin-polarised): from 15 s (14 atoms, 225 k-points) to 17 min (70 atoms, 90 k-points, cell with vacuum) on 16 vCPUs (AMD EPYC), summing to 92 min.", "r²SCAN single point, 4 runs (112 atoms, 54 k-points, spin-polarised, cell with vacuum): 14 to 21 min each on 32 vCPUs (Intel Xeon), summing to 70 min.", "r²SCAN relaxation in a fixed cell, 10 runs (spin-polarised, cell with vacuum): from 97 s (42 atoms, 16 k-points, 6 steps) to 9.0 min (70 atoms, 42 k-points, 6 steps) on 16 vCPUs, summing to 42 min.", "r²SCAN relaxation in a fixed cell, 2 runs (112 atoms, 24 k-points, spin-polarised, cell with vacuum, 5 steps): 9.5 to 20 min each on 32 vCPUs.", "HSE06 single point with band energies (14 atoms, 60 k-points, bands at 5 k-points, spin-polarised): 41 s on 16 vCPUs (AMD EPYC).", "r²SCAN single point with band energies (14 atoms, 60 k-points, bands at 1 k-point, spin-polarised): 17 s on 4 vCPUs (AMD EPYC).", "r²SCAN single point with band energies, 2 runs (spin-polarised): 13 s (14 atoms, 128 k-points, bands at 1 k-point) and 11 min (70 atoms, 90 k-points, bands at 29 k-points, cell with vacuum) on 16 vCPUs (AMD EPYC).", "HSE06 single point, 4 runs (spin-polarised, cell with vacuum): from 5.7 min (42 atoms, 16 k-points) to 23 min (70 atoms, 8 k-points) on 16 vCPUs (AMD EPYC), summing to 67 min.", "r²SCAN single point (112 atoms, 15 k-points, spin-polarised, cell with vacuum): 89 min on 16 vCPUs (AMD EPYC).", "Together these used 136 vCPU-hours.", "These runs were for 4 cuts of its faces together."]}}